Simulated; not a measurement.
{"formula": "C20H14Te2", "space_group": "C2/c", "property": "refractive index and optical absorption", "method": {"name": "r²SCAN+rVV10 by independent particles, moved to HSE06's gap, without excitons, local fields, phonons or spin–orbit coupling", "program": "dft", "known_error": "In our tests on three crystals of molecules or rare-gas atoms the refractive index was 6 to 9% too high, partly because their relaxed cells are denser than the measured ones."}, "notes": ["Local fields, which are strong in a molecule or a molecular ion, would lower the index most along its bonds, and can halve the birefringence. If p, d or f levels of Te form a band edge, spin–orbit coupling mixes them, which can brighten a weak or forbidden transition, though not one that parity forbids, and can shrink the spread between polarisations.", "The onsets rest on HSE06's gap, which is too narrow in such crystals, and leave out excitons, which lower a real edge and so take back much of that error, or reverse it. In our two tests, that gap lay 0.3 and 0.4 eV above the measured edge of absorption.", "Coordinates of k are in the reciprocal axes of the conventional cell.", "The remaining notes are on the crystal's structure and ground state.", "In a crystal of molecules, the gap in r²SCAN+rVV10 was typically 35 to 45% narrower than by G₀W₀ in our tests."], "values": {"refractive_index_at_long_wavelengths": 2.03, "electronic_permittivity": 4.13, "refractive_index_at_589_nm": 2.14, "refractive_index_at_589_nm_by_polarisation": {"at 24° from a": 1.88, "along b": 2.21, "at 50° from c": 2.31}, "birefringence_at_long_wavelengths": 0.363, "birefringence_at_589_nm": 0.425, "abbe_number": 12, "onset_of_direct_absorption_at_1_per_μm_eV": 3.32, "onset_above_band_gap_eV": 0.05, "onset_of_direct_absorption_at_10_per_μm_eV": 3.54, "direct_absorption_at_589_nm_per_μm": 0, "efficiency_of_an_ideal_solar_cell_0.5_μm_thick_by_direct_absorption_percent": 2.2}, "structure": {"cell": {"a": 15.983, "b": 7.745, "c": 14.171, "beta": 115.74}, "sites": [["C", "8f", 0.0265, 0.228, 0.4019], ["C", "8f", 0.0563, 0.3964, 0.4242], ["C", "8f", 0.0796, 0.0907, 0.4644], ["C", "8f", 0.1417, 0.4354, 0.5124], ["C", "8f", 0.1616, 0.1236, 0.5502], ["C", "8f", 0.1773, 0.3956, 0.0407], ["C", "8f", 0.1944, 0.2946, 0.5767], ["C", "8f", 0.1905, 0.0043, 0.308], ["C", "8f", 0.222, 0.1704, 0.3336], ["C", "8f", 0.2411, 0.1337, 0.8719], ["H", "8f", 0.0385, 0.2003, 0.1652], ["H", "8f", 0.0544, 0.0404, 0.9437], ["H", "8f", 0.1389, 0.2885, 0.9919], ["H", "8f", 0.1264, 0.0223, 0.7391], ["H", "8f", 0.1834, 0.279, 0.2861], ["H", "8f", 0.203, 0.0193, 0.5996], ["H", "8f", 0.2151, 0.2645, 0.8518], ["Te", "8f", 0.0318, 0.4075, 0.6752]], "relaxed_in": "r²SCAN+rVV10", "starting_structure": "a measured one from the Crystallography Open Database"}, "ground_state": {"method": "r²SCAN+rVV10", "program": "dft", "energy_above_hull_meV_per_atom": 186, "magnetic_order": "none"}, "notes_on_the_results": {"notes": ["Every transition is moved up by 0.70 eV, which makes the least direct gap 3.28 eV, as in HSE06. That is also its band gap, to within 0.02 eV.", "The transition across r²SCAN+rVV10's least direct gap, at the zone-boundary point k = (0.5, 0.5, −0.5), is weak: its Kane energy 2|p|²/m is 0.04 eV, as a mean over polarisations. The first transition at that point whose mean Kane energy is 1 eV or more lies 1.48 eV higher.", "Some polarisation reaches 1 per μm at 3.29 eV, and at 3.39 eV all of them do, a spread of 0.10 eV. The first polarisation lies along b and the last at 14° from a, 90° apart.", "Up to 10 eV, the mean ε₂, smoothed by 0.1 eV, has peaks of 2.6 at 3.7 eV, 8.5 at 5.2 eV and 4.6 at 7.5 eV.", "The remaining notes are on the crystal's structure and ground state.", "Its volume ends 6% smaller than in the measured structure from which it began. The calculation leaves out thermal and zero-point expansion."]}, "run_times": {"this_property": ["HSE06 single point with band energies (72 atoms, 15 k-points, bands at 7 k-points): 40 s on 32 vCPUs (Intel Xeon).", "r²SCAN+rVV10 single point with independent-particle optics (72 atoms, 24 k-points, 12-point k-mesh for the optics, 310 bands, k·p interpolation between the k-points): 99 s on 16 vCPUs (Intel Xeon).", "r²SCAN+rVV10 single point with independent-particle optics (72 atoms, 24 k-points, 1 k-point for the optics, 104 empty bands): 40 s on 16 vCPUs (Intel Xeon).", "Together these used 58 vCPU-minutes."]}}